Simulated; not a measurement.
{"step": "ZrCl4* + SiI3* → ZrCl3* + SiClI3*", "face": "ZrSi₂(021)", "about": "Part of a network of reactions for the thermal atomic layer deposition of ZrSi2 on itself. The slab was cut from the crystal at rev-vdW-DF2's lattice (a = 3.698, b = 14.789, c = 3.674 Å), and is 8.9 Å thick, with its lowest 56% of atoms held and Si outermost. In rev-vdW-DF2 it had the lowest surface energy, by only 2.8%, of 36 endings of 9 low-index faces that aren't polar, each in its smallest cell, at chemical potentials midway between those of the film's equilibria with its two neighbouring solids. In rev-vdW-DF2's tests of this slab with Cl, CO and an adatom, a finer k-mesh than the energies' moved an energy of adsorption by up to 0.02 eV (1.3%), a wider cell (where the site was the same) by 0.03 eV (2.3%), and more held layers by 0.10 eV (7.1%), where the percentages are of those energies' mean size. By rev-vdW-DF2's static energies this ending would take up more Si even at the film's Si-poor limit, so a lone fragment here binds to a face that would probably be partly covered.", "method": "Plane-wave PAW DFT in our DFT code. rev-vdW-DF2 made the structures and vibrations, from starts that learned potentials proposed, and r²SCAN+rVV10, optB88-vdW and RPBE are single points on those structures. optB88-vdW is close kin to rev-vdW-DF2, so their agreement shows little, and RPBE has no dispersion, so it binds large fragments too weakly. A star marks what is adsorbed. Each fragment is alone in its cell on a clean face, where a film that grows is crowded and rough. Energies are electronic, with no zero-point energy unless they say so. The slab is Zr18Si36, with its lowest 30 atoms held, in a cell of 0.92 nm² by 27.5 Å, with a dipole correction. Its k-mesh is 2×2 shifted for structures and 3×3 for energies, which are extrapolated from a Gaussian smearing of 0.2 eV. Each energy had a search for lower electronic states. rev-vdW-DF2's also tested for a magnet, and the other methods have spin only where it found one. Wavenumbers are with the slab held still, so by the reduced mass the stretch of a bond to one of its atoms is too low, by up to about half where that atom is much the lighter. Reactants and products are each at their lowest found, and apart, from runs that aren't among those timed here. For a metal complex that any cycle doses, a whole silane, H2, O2, O3 and N2O, that is only among the forms in which it lands from the gas. Atoms count as bonded within 1.22 times the sum of their covalent radii plus 0.1 Å, and hollows of different stacking aren't told apart.", "search": "The learned potential PET-MAD began 36 scans and 80 guesses with the bonds half made, and refined the lowest, which it also tried at 24 other places. Another learned potential climbed from 32 copies of the lowest tops. DFT tried 2 of the lowest paths, and a lower one may exist. Moves between sites and conformers are taken to be faster than the step. One calculator jumped between all these structures, which is the likely cause of any warning on its trajectory's energy.", "known_errors": ["Against 15 barriers of small molecules on Ru, Rh, Ir and NiAl, derived from measurements (three are those of functionals that match molecular beams, one of them RPBE), the mean absolute error was 0.41 eV (46% of the mean size) in rev-vdW-DF2, 0.50 (55%) in r²SCAN+rVV10, 0.35 (39%) in optB88-vdW and 0.16 (18%) in RPBE. On average rev-vdW-DF2 put the 7 from the gas 0.56 eV (77%) too low, the 5 splittings on the surface 0.29 eV (31%) too low and the 3 recombinations 0.28 eV (22%) too high. In rev-vdW-DF2, 29 differences between them of over 0.2 eV (0.87 on average) were 58% off, and 86% had the right sign. So rev-vdW-DF2 missed our pass mark (0.2 eV and 25%, with differences under 50% off and 85% right in sign). RPBE met it. Trends between faces are barely tested. No measured case had a halogen, a precursor or a large ligand, or was on Mo or a silicide.", "In all 26 whole reactions that were checked against tabulated enthalpies (of metal halides, carbonyls and RuO₄), all four methods put the way from the gaseous precursor to the film too far uphill, by a mean 1.6 to 1.9 eV a molecule (47% to 57% of the mean size). Their spread doesn't show this error, and how it's shared among the steps is unknown.", "A random 162 steps were searched again on PET-MAD alone, about three times as hard and from another seed. In rev-vdW-DF2 its top was over 0.1 eV lower (about 14% of a typical barrier) in 24, and that much higher in 11. Only 10 of the lower ones were converged saddles that lead to the products, and those were at most 0.5 eV lower.", "As a test of the program alone, VASP made r²SCAN+rVV10 single points on the same structures for 1099 steps of smaller fragments without spin. Its barriers differed from our DFT code's by a mean 0.004 eV (0.6% of their mean size), and by at most 0.03."], "outcome": "On the lowest proposed path DFT couldn't converge this step's saddle, so the barrier is only an estimate, which may be too high or too low. The top is no stationary point: DFT relaxed it with its reacting coordinates held where PET-MAD's path was highest, and with springs on any other bond within the adsorbate that was about to part. ", "reaction_energy_eV": {"rev-vdW-DF2": 0.92, "r²SCAN+rVV10": 1.09, "optB88-vdW": 0.92, "RPBE": 0.76, "range": "0.33 eV, 36% of their mean size (0.17 eV without RPBE)", "signs": "agree"}, "in_rev-vdW-DF2": {"apart": {"ZrCl4*": "Zr to 3 Si and 3 Zr; Cl to 1 Zr (×3)", "SiI3*": "Si to 1 Si; I to 1 Zr (×2)", "ZrCl3*": "Zr to 3 Si and 3 Zr; Cl to 1 Zr (×2)", "SiClI3*": "I to 1 Zr (×3)"}, "at_the_top": {"bonds_to_the_slab_Å": {"Zr1–Si(s)": [2.72], "Cl2–Zr(s)": [3.02], "Cl5–Zr(s)": [2.77], "I6–Si(s)": [2.82], "I6–Zr(s)": [3.16], "Si7–Si(s)": [2.34]}, "own_bonds_Å": {"Zr1–Cl2": 2.74, "Zr1–Cl3": 2.36, "Zr1–Cl4": 2.37, "Zr1–Cl5": 2.43, "Cl2–Si7": 2.44, "I6–Si7": 3.01, "Zr1–I8": 3.12, "Si7–I8": 2.59, "Si7–I9": 2.48}, "bader_charge_e": -0.61, "bader_charges_e": {"Zr1": 2.08, "Cl2": -0.68, "Cl3": -0.57, "Cl4": -0.59, "Cl5": -0.66, "I6": -0.33, "Si7": 0.86, "I8": -0.36, "I9": -0.36}, "work_function_eV": {"clean": 4.95, "with_it": 5.16}, "d_band_centre_of_the_bonded_atoms_when_clean_eV": 1.3, "largest_move_of_a_slab_atom_Å": 0.2, "wavenumbers_cm-1": "50i 15 27 31 41 44 54 58 67 71 72 83 88 91 101 107 118 131 137 174 189 203 303 328 345 363 379", "structure_Å": "Zr1 0.00 0.00 2.51; Cl2 2.32 1.38 2.03; Cl3 0.97 -0.19 4.66; Cl4 -2.30 -0.38 2.91; Cl5 0.70 -2.22 1.81; I6 0.58 6.49 1.67; Si7 1.56 3.69 2.22; I8 -0.71 2.95 3.23; I9 3.14 4.46 3.96; Si(s) -0.16 0.92 -0.04; Zr(s) 2.50 1.35 -0.99; Zr(s) 0.43 -1.76 -0.90; Zr(s) 1.62 6.36 -1.31; Si(s) -1.04 5.88 -0.55; Si(s) 2.01 3.89 -0.07"}}, "notes": ["SiClI3* is taken as it lands from the gas, with no full bond from its Si to the slab. A form with one may be much lower, and may be the one in which it lands on another face.", "Past the top further bonds part, to give ZrCl3* + SiClI2* + I*, so the path doesn't end at the equation's products, and any backward rate follows only from detailed balance."], "run_times": ["a search for a fragment's poses with the learned potential PET-MAD (59 atoms): 1,028 s on 16 vCPUs (Intel Xeon).", "a search for a step's saddles with the learned potential PET-MAD (63 atoms): 2,271 s on 16 vCPUs (AMD EPYC).", "rev-vdW-DF2 search for a saddle and its ends in our DFT code, with the learned potential PET-MAD choosing the steps, 2 runs (63 atoms): 458 to 2,656 s each on 16 vCPUs (Intel Xeon).", "rev-vdW-DF2 relaxation of a slab in our DFT code (54 atoms): 18 s on 16 vCPUs (AMD EPYC).", "rev-vdW-DF2 single point on a slab in our DFT code, with a search for lower electronic states, 3 runs (54 to 63 atoms): 10 to 330 s each on 16 vCPUs (AMD EPYC, Intel Xeon).", "r²SCAN+rVV10 single point on a slab in our DFT code, with a search for lower electronic states, 2 runs (54 to 63 atoms): 136 to 227 s each on 16 vCPUs (Intel Xeon).", "optB88-vdW single point on a slab in our DFT code, with a search for lower electronic states, 2 runs (54 to 63 atoms): 39 to 75 s each on 16 vCPUs (Intel Xeon).", "RPBE single point on a slab in our DFT code, with a search for lower electronic states, 2 runs (54 to 63 atoms): 25 to 42 s each on 16 vCPUs (AMD EPYC, Intel Xeon).", "searches for saddles and their ends with a learned potential, and not DFT (63 atoms): 40 s on one shared H100.", "rev-vdW-DF2 force constants of an adsorbate by finite differences in our DFT code, 2 runs (63 atoms): 184 to 338 s each on 16 vCPUs (AMD EPYC, Intel Xeon)."]}